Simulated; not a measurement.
{"formula": "Al4C2SeS", "space_group": "I-4", "property": "point defect", "of": {"defect": "Se vacancy"}, "method": {"name": "DD-RSH-CAM supercell at one k-point, with the atoms held where r²SCAN left them after a search in PBEsol, and corrected for its size", "program": "VASP 6.6.1, with our DFT code for the band gap and the permittivities, and pydefect 0.10.1 for the correction", "known_error": "Seven anion vacancies' levels were 0.2 eV from measured ones on average."}, "notes": ["Charges from +2 to 0 were calculated, in a supercell of 64 atoms whose images lie 10.2 Å apart. There, at one mean-value k-point, away from Γ, VASP relaxed seven defect structures with PBEsol, and then, with r²SCAN, the best at each charge that the defect held. A relaxation stops, often at its first step in the second functional, once it is predicted to gain under 4 meV more in the first or 8 meV in the second, and that gain is counted. One that runs out of steps may have up to 50 meV left. The size correction (after Kumagai and Oba) uses a static permittivity of 9.1 to 10.9 by axis.", "The remaining notes are on the crystal's structure and ground state.", "The gap in r²SCAN is typically 20 to 30% too narrow, by our tests."], "caution": "Some of these results are doubtful; see the notes after them.", "values": {"host_band_gap_eV": 2.62, "stable_charges": [2, 1, 0], "further_charges_may_be_stable": true, "transition_levels": [{"charges": "+2/+1", "above_valence_band_eV": 1.52, "below_conduction_band_eV": 1.1}, {"charges": "+1/0", "above_valence_band_eV": 1.74, "below_conduction_band_eV": 0.88}]}, "structure": {"cell": {"a": 5.099, "c": 9.741}, "sites": [["Al", "8g", 0.1685, 0.2448, 0.1273], ["C", "2a", 0, 0, 0], ["C", "2c", 0, 0.5, 0.25], ["Se", "2b", 0, 0, 0.5], ["S", "2d", 0, 0.5, 0.75]], "relaxed_in": "r²SCAN", "starting_structure": "a calculated one from the Open Quantum Materials Database"}, "ground_state": {"method": "r²SCAN", "program": "our DFT code", "energy_above_hull_meV_per_atom": 8, "magnetic_order": "none"}, "notes_on_the_results": {"notes": ["VASP then ran DD-RSH-CAM on three of the defect's structures and on the perfect cell, with the atoms held. Those are the states that were stable in r²SCAN or might become so, and the hybrid hasn't tested any other charge. The valence-band top is the perfect cell's highest level, moved by r²SCAN's step from its k-point to the true top, and the gap of 2.6 eV is DD-RSH-CAM's by our DFT code. DD-RSH-CAM's share of exact exchange falls from 100% at short range to 16% at long range, which is the inverse of the crystal's electronic permittivity, and is half way between at 0.4 Å.", "As the Fermi level rises through the gap, the defect's charge goes from +2 to +1, then 0. (+2/+1) lies 1.52 eV above the valence-band top and 1.10 eV below the conduction-band bottom. (+1/0) lies 1.74 eV above the valence-band top and 0.88 eV below the conduction-band bottom. No negative state was found to be stable in the gap.", "Counting from the valence-band top, the study from r²SCAN's energies, in HSE06's gap of 2.3 eV, has (+2/+1) at 1.31 eV; (+1/0) at 1.59 eV. That puts (+2/+1) 0.97 eV and (+1/0) 0.70 eV below HSE06's conduction-band bottom.", "At a charge of +2, its 4 nearest Al (at first 2.47 Å away) move about 0.25 Å outwards. At a charge of +1, with one unpaired electron and 56% of the atoms' spin on four Al and three C, its 4 nearest Al (at first 2.47 Å away) move about 0.05 Å outwards. At a charge of 0, its 4 nearest Al (at first 2.47 Å away) move about 0.15 Å inwards.", "No run was made at a negative charge, since the search stops where PBEsol shows no level of the defect's own for more electrons, so such a state isn't ruled out.", "The charge +1 is stable by only 0.11 eV, which is within this method's error, so it may not be stable at all."]}, "run_times": {"this_property": ["Our DFT code, r²SCAN DFPT permittivity and Born charges with their ground state (8 atoms, 128 k-points, further k-points of its own for the field's response): 11 s on 16 vCPUs (AMD EPYC).", "Our DFT code, RPA@r²SCAN dielectric matrix at one q-point with its ground state (8 atoms, 9 k-points, 1,137 empty bands, 150 eV screening cutoff): 17 s on 16 vCPUs (AMD EPYC).", "Our DFT code, DD-RSH-CAM single point (8 atoms, 75 k-points): 24 s on 16 vCPUs (AMD EPYC).", "Our DFT code, DD-RSH-CAM's screened stand-in single point with band energies (8 atoms, 75 k-points, bands at 2 k-points): 33 s on 16 vCPUs (AMD EPYC).", "Our DFT code, r²SCAN single point (8 atoms, 75 k-points): 5 s on 4 vCPUs (AMD EPYC).", "Our DFT code, HSE06 single point with band energies (8 atoms, 75 k-points, bands at 2 k-points): 40 s on 16 vCPUs (AMD EPYC).", "Our DFT code, r²SCAN single point with band energies (8 atoms, 128 k-points, bands at 4 k-points): 7 s on 4 vCPUs (AMD EPYC).", "Our DFT code, r²SCAN DFPT Γ-point phonons, permittivity and Born charges with their ground state (8 atoms, 128 k-points, further k-points of its own for the field's response): 23 s on 16 vCPUs (AMD EPYC).", "pydefect, finite-size charge corrections, 8 runs: 2 s each on 4 vCPUs, summing to 16 s.", "Its runs, timed or not, include those on the perfect crystal, and the semilocal search for the defect's structures."]}}